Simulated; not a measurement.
{"formula": "Y6MgNi2", "space_group": "Immm", "property": "magnetic ground state among collinear orders", "method": {"name": "r²SCAN", "program": "dft", "known_error": "On metals of V to Ni other than oxides and halides in our tests, it told rightly whether a magnet has a net moment or is an antiferromagnet in 82 of 96, made strong magnets' net moments 14% too large on average, and gave moments to 13 of 22 that have no magnetic order. Its competing phases and elements may have used any of our builds. Put on one zero, their energies agreed within 0.13 meV per atom in nine of ten, but about one magnetic run in fifty ended in another state."}, "structure": {"cell": {"a": 9.448, "b": 9.772, "c": 10.106}, "sites": [["Y", "8l", 0, 0.2021, 0.2334], ["Y", "8m", 0.309, 0, 0.3225], ["Y", "8n", 0.2885, 0.1824, 0], ["Mg", "2a", 0, 0, 0], ["Mg", "2c", 0.5, 0.5, 0], ["Ni", "4g", 0, 0.3454, 0], ["Ni", "4j", 0.5, 0, 0.1168]], "relaxed_in": "r²SCAN", "starting_structure": "a calculated one from the Alexandria database"}, "values": {"magnetic_order": "none", "kind_of_order_is_decided_in_this_method": true, "net_moment_μB_per_formula_unit": 0.0}, "ground_state": {"method": "r²SCAN", "program": "dft", "energy_above_hull_meV_per_atom": 15}, "notes_on_the_results": {"notes": ["No lower state came from starting with parallel or opposed spins. The first, coarse run had moments, which died in the relaxation."]}}